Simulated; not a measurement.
{"formula": "VSe5", "space_group": "Cmcm", "property": "surface energy and work function", "of": {"face": "(0 1 0)", "termination": "2 Se, with Se at 1.41 Å beneath it as cut"}, "method": {"name": "r²SCAN+rVV10 on a slab", "program": "dft", "known_error": "In our r²SCAN tests on four faces of Fe and Ni, work functions were 0.25 to 1.0 eV too low, and Fe's mean surface energy matched measurement; other magnets' are untested."}, "notes": ["The slab was started in the crystal's magnetic order, and no other was tried at the face.", "The surface stress is rough: in our test on one face of a metal, it went from 0.8 to 1.9 N/m with the mesh and the thickness.", "Layers, chains or molecules can stay where the learned potential left them, with forces under the limit, so the outer atoms' moves are unsure.", "The moments are sizes, for each element's outermost atoms, however deep those lie. Each is within a sphere whose radius is about 0.4 of its atom's shortest bond, so a change in that bond at the face changes the value by that alone.", "The cut breaks no bond between nearest neighbours.", "The slab is bare and stoichiometric. A learned potential (PET-OMat) chose its cut and starting positions, from which r²SCAN+rVV10 relaxed it. A reconstruction may have been missed, and no other thickness was tried.", "The remaining notes are on the crystal's structure and ground state.", "r²SCAN+rVV10 can give a metal moments that are too large, or that the real one lacks, and can choose the wrong order."], "caution": "The crystal's structure or ground state is in some doubt; see the notes after the results.", "values": {"surface_energy_J_per_m2": 0.15, "cleavage_energy_meV_per_A2": 18.4, "work_function_eV": 4.54, "tensile_surface_stress_averaged_over_directions_N_per_m": 0.0, "outer_atoms_move_out_from_slab_middle_A": {"Se": 0.0}, "moment_within_spheres_of_topmost_atoms_μB": {"V": 1.23}, "their_moment_within_spheres_in_the_crystal_μB": {"V": 1.22}}, "structure": {"cell": {"a": 3.553, "b": 13.451, "c": 11.98}, "sites": [["V", "4c", 0, 0.1847, 0.25], ["Se", "4c", 0, 0.8238, 0.25], ["Se", "8f", 0, 0.2842, 0.0661], ["Se", "8f", 0, 0.4289, 0.6546]], "relaxed_in": "r²SCAN+rVV10", "starting_structure": "a calculated one from the Alexandria database", "slab": {"atoms": 96, "thickness_A": 13.5, "surface_cell": {"a": 12.5, "b": 14.21, "gamma": 73.4}}}, "ground_state": {"method": "r²SCAN+rVV10", "program": "dft", "energy_above_hull_meV_per_atom": 15, "magnetic_order": "antiferromagnetic"}, "notes_on_the_results": {"notes": ["The remaining notes are on the crystal's structure and ground state.", "In its magnetic order, a distortion shifts atoms by up to 0.02 Å, which is averaged out in the structure that is given.", "The ground state's bands, in r²SCAN+rVV10, touch or overlap only slightly, and that functional can close a real gap."]}, "run_times": {"this_property": ["The learned potential PET-OMat, first guess at the structure, which DFT may not use (48 atoms): 13 s on 4 vCPUs (AMD EPYC).", "The learned potential PET-OMat, screening and relaxations of candidate slabs, 3 runs (at most 96 atoms): from 46 s (1 face) to 4.6 min (6 faces) on 16 vCPUs, summing to 8.5 min.", "r²SCAN+rVV10 relaxation in a fixed cell, 5 runs (spin-polarised, cell with vacuum): from 4.5 min (96 atoms, 9 k-points, 5 steps) to 19 min (96 atoms, 9 k-points, 19 steps) on 16 vCPUs (AMD EPYC), summing to 54 min.", "r²SCAN+rVV10 single point, 7 runs (spin-polarised): from 3.5 min (48 atoms, 192 k-points) to 5.0 min (96 atoms, 20 k-points, cell with vacuum) on 16 vCPUs (AMD EPYC), summing to 28 min.", "r²SCAN+rVV10 single point (96 atoms, 16 k-points, spin-polarised, cell with vacuum): 5.4 min on 32 vCPUs (AMD EPYC).", "r²SCAN+rVV10 single point with band energies, 2 runs (48 atoms, 32 k-points, bands at 17 k-points, spin-polarised, cell with vacuum): 5.6 to 6.4 min each on 16 vCPUs (AMD EPYC).", "r²SCAN+rVV10 single point with band energies (96 atoms, 16 k-points, bands at 14 k-points, spin-polarised, cell with vacuum): 10 min on 32 vCPUs (AMD EPYC).", "Together these used 36 vCPU-hours.", "These runs were for 5 cuts of its faces together."]}}